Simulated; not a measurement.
{"formula": "Ca6Rh2Pt", "space_group": "Immm", "property": "Bader charges", "method": {"name": "r²SCAN, with Bader's analysis of the density", "program": "our DFT code", "known_error": "In our tests on over 100 crystals, our DFT code's and VASP's mean charges of an element differed by 0.01 e in the median, and by about 0.3 e at most, in perchlorates, where our DFT code's match a calculation with all the electrons."}, "notes": ["Sites are numbered by element in the order of the structure's list, and are given only where an element's atoms differ by 0.05 e or more.", "A Bader charge is not an oxidation state: in a salt it's usually smaller, and in an alloy it also counts how the atoms share the space.", "Our own script averages the atoms' charges, and gives any maximum of the density on a bond between two like atoms of a non-metal or metalloid to those atoms.", "Electrons between the atoms, as in an electride, count as an atom's unless the density has a maximum there.", "The values leave out spin–orbit coupling."], "structure": {"cell": {"a": 9.498, "b": 9.514, "c": 10.441}, "sites": [["Ca", "8l", 0, 0.3125, 0.2495], ["Ca", "8m", 0.1785, 0, 0.1586], ["Ca", "8n", 0.2773, 0.3259, 0], ["Rh", "4g", 0, 0.1898, 0], ["Rh", "4i", 0, 0, 0.3755], ["Pt", "2b", 0, 0.5, 0.5], ["Pt", "2d", 0.5, 0, 0.5]], "relaxed_in": "r²SCAN", "starting_structure": "a calculated one from the Alexandria database"}, "values": {"mean_charges_e": {"Ca": 1.18, "Rh": -2.32, "Pt": -2.43}, "charges_of_unlike_sites_e": {"Ca1": 1.14, "Ca2": 1.16, "Ca3": 1.24, "Rh1": -2.18, "Rh2": -2.45, "Pt1": -2.79, "Pt2": -2.06}, "mean_basin_volumes_Å3": {"Ca": 17.3, "Rh": 41.2, "Pt": 49.4}}, "ground_state": {"method": "r²SCAN", "program": "our DFT code", "energy_above_hull_meV_per_atom": 71, "magnetic_order": "none"}, "run_times": {"this_property": ["Our DFT code, r²SCAN single point with Bader charges (18 atoms, 192 k-points): 27 s on 16 vCPUs (Intel Xeon)."]}}